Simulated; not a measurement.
{"formula": "Sc2BrCl2", "space_group": "C2/m", "property": "Bader charges", "method": {"name": "r²SCAN+rVV10, with Bader's analysis of the density", "program": "our DFT code", "known_error": "In our tests on over 100 crystals, our DFT code's and VASP's mean charges of an element differed by 0.01 e in the median, and by about 0.3 e at most, in perchlorates, where our DFT code's match a calculation with all the electrons."}, "notes": ["Sites are numbered by element in the order of the structure's list, and are given only where an element's atoms differ by 0.05 e or more.", "A Bader charge is not an oxidation state: in a salt it's usually smaller, and in an alloy it also counts how the atoms share the space.", "Our own script averages the atoms' charges, and gives any maximum of the density on a bond between two like atoms of a non-metal or metalloid to those atoms."], "caution": "The crystal's structure or ground state is in some doubt; see the notes after the results.", "values": {"mean_charges_e": {"Sc": 1.12, "Br": -0.71, "Cl": -0.76}, "charges_of_unlike_sites_e": {"Sc1": 1.53, "Sc2": 0.71}, "mean_basin_volumes_Å3": {"Sc": 15.6, "Br": 33.7, "Cl": 30.3}}, "structure": {"cell": {"a": 15.874, "b": 3.559, "c": 9.425, "beta": 109.2}, "sites": [["Sc", "4i", 0.0853, 0, 0.2562], ["Sc", "4i", 0.4164, 0, 0.039], ["Br", "4i", 0.0801, 0, 0.7367], ["Cl", "4i", 0.198, 0, 0.1211], ["Cl", "4i", 0.3537, 0, 0.5512]], "relaxed_in": "r²SCAN+rVV10", "starting_structure": "a calculated one from the Open Quantum Materials Database"}, "ground_state": {"method": "r²SCAN+rVV10", "program": "our DFT code", "energy_above_hull_meV_per_atom": 14, "magnetic_order": "none"}, "notes_on_the_results": {"notes": ["The remaining notes are on the crystal's structure and ground state.", "The crystal lies 14 meV per atom above another structure of this formula, one from OQMD in space group C2/m too but with its atoms arranged differently.", "At its size, the gap in r²SCAN+rVV10 is typically 20 to 40% too narrow, by our tests, and can be under half the real one."]}, "run_times": {"this_property": ["Our DFT code, r²SCAN+rVV10 single point with Bader charges (10 atoms, 180 k-points): 17 s on 16 vCPUs (Intel Xeon)."]}}